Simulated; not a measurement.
{"formula": "Sr5CaAs4", "space_group": "Immm", "property": "plasma frequency and Fermi velocity", "method": {"name": "r²SCAN+rVV10", "program": "The DFT code and BoltzTraP2 26.3.1", "known_error": "In our tests on 28 metals, its plasma frequencies missed the measured ones by 13% in the median and were mostly too high, most of all in the magnets Fe and FeSn, at 1.7 and 2.6 times the measured."}, "caution": "Some of these results are doubtful; see the notes after them.", "structure": {"cell": {"a": 4.536, "b": 8.452, "c": 18.217}, "sites": [["Sr", "2a", 0, 0, 0], ["Sr", "8l", 0, 0.2264, 0.3351], ["Ca", "2d", 0.5, 0, 0.5], ["As", "4h", 0, 0.2451, 0.5], ["As", "4j", 0.5, 0, 0.2851]], "relaxed_in": "r²SCAN+rVV10", "starting_structure": "a calculated one from the Alexandria database"}, "values": {"plasma_frequency_eV": null, "rms_fermi_velocity_1e5_m_per_s": null, "resistivity_times_mean_free_path_1e-16_ohm_m2": null}, "ground_state": {"method": "r²SCAN+rVV10", "program": "dft", "energy_above_hull_meV_per_atom": 112, "magnetic_order": "none"}, "notes_on_the_results": {"notes": ["BoltzTraP2 interpolated the bands from 2002 irreducible k-points. The sums over the Fermi surface are at 300 K, without spin–orbit coupling. The plasma frequency is Drude's, unscreened. All electrons are taken to have one mean free path λ, which isn't calculated. Correlations that make electrons heavier are left out. The figures below failed a check, so they are only a guide, and aren't given as values.", "The plasma frequency is 0.39 eV along b, 0.26 along a and 0.21 along c, with a root mean square of 0.30. The root-mean-square velocity is 2.74 × 10⁵ m/s. On their own k-mesh, these sums have 0.016 states per eV and atom at the Fermi level.", "The resistivity times λ is 925 × 10⁻¹⁶ Ω m² along b, 2300 along a and 4300 along c, with a harmonic mean of 1700. A product of over 999 isn't given as a value, since it is only rough, and the k-mesh's noise can make it far too low.", "With under 0.02 states per eV and atom at the Fermi level the sums are unsure, since the k-meshes may miss or misjudge such small pockets of carriers. The valence and conduction bands overlap by next to nothing, if at all, so the number of carriers depends strongly on the temperature.", "The remaining notes are on the crystal's structure and ground state.", "The ground state's bands, in r²SCAN+rVV10, touch or overlap only slightly, and that functional can close a real gap."]}, "run_times": {"this_property": ["r²SCAN+rVV10 single point with band energies, 9 runs (10 atoms, 135 k-points): from 9 s (bands at 48 k-points) to 65 s (bands at 2,002 k-points) on 16 vCPUs (AMD EPYC), summing to 3.3 min.", "BoltzTraP2, band interpolation and Boltzmann transport, 5 runs (10 atoms, 2 bands): from 3 s (48 irreducible k-points) to 23 s (2,002 irreducible k-points) on 4 vCPUs (AMD EPYC), summing to 37 s.", "Together these used 56 vCPU-minutes."]}}